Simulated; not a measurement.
{"formula": "HfV5Ga6", "space_group": "Cmmm", "property": "electric field gradients and quadrupole couplings", "method": {"name": "r²SCAN", "program": "dft", "known_error": "In our tests on 74 crystals, none a known magnet or with a U, 83 quadrupole couplings lay typically 10% from the measured ones, but small ones can be far off, and in four salts with nearly degenerate d orbitals Fe's Mössbauer splittings were mostly 1.6 to 3 times too large."}, "notes": ["The gradients are for atoms at rest. Vzz is the tensor's principal value of largest size. A coupling is the size of eQVzz/h, for the isotope's tabulated quadrupole moment Q (Stone, IAEA, INDC(NDS)-0833, 2021). A site's number counts its element's sites in the structure's order.", "Spin–orbit coupling is left out, which can move the gradients at and beside Hf. In our tests it moved some heavy elements' by next to nothing, and Bi's in Bi₂Se₃ by over half.", "The gradients are those of the magnetic state, whose order, uneven filling of the orbitals or slight distortion can give a site a gradient or an asymmetry that the structure's symmetry forbids. Where it makes a site's atoms differ, the largest is given. An NQR line leaves out the hyperfine field of that order, which would split it.", "The remaining notes are on the crystal's structure and ground state.", "r²SCAN's large moments on V made several metals' volumes over 5% too large in our tests."], "caution": "Some of these results are doubtful; see the notes after them.", "values": {"sites": {"Hf": {"Vzz_1e21_V_per_m2": 10.4, "asymmetry": 0.16, "isotope": "177Hf", "quadrupole_coupling_size_MHz": 846, "highest_NQR_line_MHz": 181}, "V1": {"Vzz_1e21_V_per_m2": -1.82, "asymmetry": 0.14, "isotope": "51V", "quadrupole_coupling_size_MHz": 2.29, "highest_NQR_line_MHz": 0.49}, "V2": {"Vzz_1e21_V_per_m2": 3.84, "asymmetry": 0.06, "isotope": "51V", "quadrupole_coupling_size_MHz": 4.83, "highest_NQR_line_MHz": 1.03}, "V3": {"Vzz_1e21_V_per_m2": -1.32, "asymmetry": 0.82, "isotope": "51V", "quadrupole_coupling_size_MHz": 1.66, "highest_NQR_line_MHz": 0.33}, "Ga1": {"Vzz_1e21_V_per_m2": -6.79, "asymmetry": 0.41, "Vzz_axis": "along c", "isotope": "69Ga", "quadrupole_coupling_size_MHz": 28.1, "highest_NQR_line_MHz": 14.4}, "Ga2": {"Vzz_1e21_V_per_m2": -7.63, "asymmetry": 0.18, "Vzz_axis": "along c", "isotope": "69Ga", "quadrupole_coupling_size_MHz": 31.6, "highest_NQR_line_MHz": 15.9}}}, "structure": {"cell": {"a": 3.946, "b": 11.576, "c": 7.865}, "sites": [["Hf", "2a", 0, 0, 0], ["V", "2d", 0, 0, 0.5], ["V", "4i", 0, 0.3211, 0], ["V", "4j", 0, 0.3306, 0.5], ["Ga", "4l", 0, 0.5, 0.2555], ["Ga", "8n", 0, 0.1678, 0.256]], "relaxed_in": "r²SCAN", "starting_structure": "a calculated one from the Alexandria database"}, "ground_state": {"method": "r²SCAN", "program": "dft", "energy_above_hull_meV_per_atom": 67, "magnetic_order": "antiferromagnetic"}, "notes_on_the_results": {"notes": ["By Löwdin's projections, Ga1's p orbital along the axis of Vzz holds 0.97 electrons, and the two across it 0.75 each on average; Ga2's p orbital along the axis of Vzz holds 0.99 electrons, and the two across it 0.76 each on average. These counts move charge from anions to cations, so they compare only between sites with like neighbours, and to about 0.03 electron. In our tests such counts followed large changes of a gradient, but not always those of about 10%.", "At Hf, V1, V2 and V3, a coarser mesh of k-points may change the gradient by up to a quarter, or by 0.04 × 10²¹ V/m² where it is small.", "Where the asymmetry is near 1, Vzz's sign and axis say little.", "The remaining notes are on the crystal's structure and ground state.", "Only some starts reach its moments, and DFT often gives such a metal moments that the real one lacks, so this one's may not be real."]}, "run_times": {"this_property": ["r²SCAN single point with electric field gradients, 2 runs (24 atoms, spin-polarised): 2.0 min (270 k-points) and 3.0 min (528 k-points) on 16 vCPUs (Intel Xeon).", "r²SCAN single point (24 atoms, 270 k-points, spin-polarised): 2.0 min on 16 vCPUs (Intel Xeon).", "Together these used 1.9 vCPU-hours."]}}